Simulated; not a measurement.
{"material": "amorphous SiO₂/largely crystalline HfO₂ with an oxide layer of 50% Al and 50% Po", "family": "dipole layers between amorphous silica and largely crystalline hafnia", "design": {"dopant": "Al", "codopant": "Po", "share": 50}, "added_cations_1e14_per_cm2": {"Al": 3.63, "Po": 3.63}, "method": "Learned potentials made this structure. NEP89 quenched the two films, and PET-MAD relaxed them, and then, with every mass set to 25 u, melted the middle of the stack at 5000 K, held it at 3200 K for 4.5 ps, cooled it to 1400 K in 9 ps and then to 100 K, and relaxed it. r²SCAN at 500 eV (PAW, Γ point, dipole correction) then relaxed it for up to 12 steps, towards 0.12 eV/Å. Atoms tagged 0 stayed where the potentials put them, and those tagged 2 moved as one body. The undoped stacks' and crystalline oxides' values were calculated beforehand in the DFT code, with the same PAW files. A threshold shift is the vacuum step of a blank, which is the same stack with a layer of HfO₂, less this stack's.", "check_against_measurements": "This method missed its check: for six elements, differences between mean shifts were 0.32 V off, where 0.25 was allowed and predicting no change gives 0.44. That supports a large change's direction, and not its size. The other quantities are unchecked. Measured with Al alone, in other stacks: +40 mV for each 10¹⁴/cm² (Suarez-Segovia et al., IEEE Electron Device Letters), and +0.12 V for 0.56 nm of its oxide (Zheng et al., IEEE Transactions on Electron Devices, 2022). No measured shift was compared for Po.", "limits": "There is no silicon channel, gate metal or fixed charge, and the layer was put at the interface by hand. The potentials have no explicit long-range electrostatics. PET-MAD's energies favour large dipoles more than r²SCAN's do, so it probably exaggerates differences between layers. The slab's free faces can set its gap. The melt's height is fixed by an assumed volume for each oxide, which the added thickness mostly repeats.", "note": "This is one small glass. Its step scatters from glass to glass by 0.6 to 1.2 V, depending on the layer, so only the mean of many is a prediction. A state's shares are as the DFT code divides it among the atoms, and another division would give other shares.", "zero_of_the_shifts": "The blank only adds HfO₂ to HfO₂, which should shift nothing, yet its vacuum step lies 0.26 ± 0.05 V from that of the stack with no layer, for an unknown cause. So the zero of these shifts is unsure by about that much, and those from the blank were mostly more negative than the measured ones.", "threshold_shift_of_all_cells_V": {"mean": -0.625, "standard_error": 0.078, "cells": 123, "mean_from_the_stack_with_no_layer": -0.358}, "r2SCAN": {"vacuum_step_hafnia_less_silica_eV": 0.698, "slab_gap_eV": 2.455, "highest_filled_state_shares": {"O": 0.95, "Si": 0.0, "Hf": 0.05, "Po": 0.0, "Al": 0.0}, "lowest_empty_state_shares": {"O": 0.5, "Si": 0.02, "Hf": 0.01, "Po": 0.46, "Al": 0.01}, "threshold_shift_V": -2.539, "largest_force_left_eV_per_angstrom": 0.239, "dopants": {"Al": {"effective_coordination_number": 4.39, "oxygen_bond_angstrom": 1.793, "share_of_its_oxygens_on_Si": 0.13, "share_of_its_oxygens_on_Hf": 0.67}, "Po": {"effective_coordination_number": 3.26, "oxygen_bond_angstrom": 2.026, "share_of_its_oxygens_on_Si": 0.42, "share_of_its_oxygens_on_Hf": 0.42}}, "Si_O_Si_bridges": 43, "oxygens_on_one_Si": 10, "O_O_bonds": 0}, "structure_from_the_learned_potentials": {"cell_angstrom": [10.5, 10.5, 29.0], "elements": "O Si O Si O O Si Si O Si O Si O O O O Si O O O O Si Si O O O Si O O O O O Si O O O O Si O O O O Si O O Si Si Si O O O Si O O Si O O O O O O Si Si O O O O O Si Si Si Si O Hf O O Hf O O O Hf Hf O O O Hf O Hf O Hf O O Hf O O O O Hf O O O O O Hf Hf O O Hf Hf O O Hf Hf O Hf O O Hf O O O O O O O O Hf O Hf O Hf O O O O O O Hf O O O Hf Hf Hf Po Po Al O O O Al O O O O O O O Po Po O O Al Al O O", "tags": "0011100001111100010101111001100101010111011010111111001101100000000000111122222221121211112122221211111121212222222221211112222111221212111121111111111111111111111111", "positions_angstrom": [[10.264, 2.8, 5.342], [2.263, 7.018, 6.886], [2.144, 7.864, 18.066], [7.15, 0.408, 12.009], [4.317, 8.732, 9.841], [3.798, 2.827, 8.131], [10.419, 5.594, 7.381], [8.931, 3.667, 5.85], [3.517, 6.931, 5.883], [8.644, 9.182, 13.913], [4.023, 0.797, 9.88], [3.859, 2.42, 9.689], [7.154, 6.159, 12.449], [7.526, 3.943, 11.19], [2.628, 7.058, 8.466], [5.298, 7.05, 7.707], [6.586, 6.3, 8.299], [8.637, 0.923, 11.757], [7.691, 7.498, 8.364], [8.866, 6.31, 10.43], [1.378, 5.684, 6.703], [6.119, 5.406, 13.482], [9.158, 7.304, 16.138], [9.27, 2.322, 9.787], [0.444, 0.375, 10.712], [4.754, 1.205, 6.19], [3.985, 2.627, 6.526], [6.335, 10.247, 10.76], [0.332, 2.553, 11.947], [5.816, 10.239, 8.16], [1.142, 0.468, 5.972], [8.65, 5.88, 15.69], [9.658, 3.0, 8.412], [0.652, 10.037, 16.662], [2.437, 2.69, 5.978], [5.303, 4.297, 12.547], [10.167, 6.987, 8.158], [7.521, 5.576, 10.996], [5.238, 3.022, 10.268], [9.56, 10.481, 14.412], [7.506, 3.908, 5.064], [1.679, 8.595, 10.436], [5.147, 10.12, 9.66], [3.308, 9.922, 7.282], [6.886, 4.367, 14.498], [5.055, 7.336, 6.12], [0.513, 9.558, 9.823], [9.052, 7.419, 9.237], [6.391, 5.828, 9.834], [6.293, 1.792, 12.373], [9.566, 8.824, 9.833], [6.098, 3.252, 11.601], [1.452, 8.335, 6.378], [1.031, 9.946, 8.378], [3.018, 7.768, 9.884], [2.568, 2.933, 10.53], [5.306, 8.948, 5.896], [3.124, 6.725, 11.13], [7.275, 9.827, 13.213], [5.923, 6.235, 5.254], [10.247, 4.506, 8.564], [1.723, 9.815, 6.957], [6.281, 4.722, 5.825], [6.855, 5.044, 7.315], [4.933, 3.802, 5.897], [8.547, 2.899, 7.233], [9.44, 5.187, 6.16], [0.447, 2.175, 7.827], [0.943, 2.064, 6.257], [4.836, 10.209, 6.854], [1.776, 3.309, 11.93], [9.921, 1.575, 11.068], [3.682, 7.923, 16.142], [0.803, 3.61, 17.726], [0.584, 6.367, 23.872], [0.579, 8.808, 23.934], [9.334, 2.42, 23.511], [2.33, 6.416, 21.914], [4.08, 6.365, 23.871], [2.331, 1.168, 21.93], [2.33, 7.662, 23.503], [2.089, 6.372, 16.492], [7.507, 10.343, 20.292], [9.33, 9.141, 22.121], [5.796, 10.199, 18.257], [5.833, 2.42, 23.512], [5.778, 4.748, 18.628], [5.826, 1.054, 19.78], [8.861, 4.807, 18.272], [2.175, 6.385, 19.631], [5.828, 6.42, 21.913], [4.414, 1.312, 14.713], [0.583, 5.003, 22.396], [2.331, 3.886, 22.114], [7.582, 8.808, 23.936], [0.581, 3.565, 23.93], [5.932, 7.688, 18.088], [9.331, 7.664, 23.504], [10.396, 2.472, 19.062], [0.385, 7.777, 19.798], [7.65, 7.598, 20.008], [4.009, 7.693, 19.773], [2.373, 3.408, 19.216], [9.404, 6.319, 19.638], [4.081, 10.255, 22.412], [7.339, 3.368, 16.987], [9.334, 6.416, 21.917], [2.764, 2.714, 15.394], [7.582, 10.256, 22.414], [5.833, 3.891, 22.117], [7.582, 1.123, 23.889], [2.332, 2.418, 23.512], [0.581, 10.255, 22.413], [9.335, 3.886, 22.112], [7.584, 5.002, 22.393], [0.584, 1.121, 23.888], [4.079, 8.807, 23.932], [7.525, 8.955, 18.617], [4.082, 1.121, 23.887], [0.796, 5.706, 17.932], [2.72, 2.909, 13.162], [0.534, 5.255, 20.353], [2.664, 10.298, 18.415], [5.832, 9.145, 22.124], [7.585, 3.565, 23.927], [5.832, 1.172, 21.93], [5.83, 7.663, 23.503], [9.711, 8.307, 13.085], [0.768, 9.369, 18.562], [3.777, 9.108, 13.458], [4.081, 5.002, 22.395], [2.33, 9.141, 22.121], [7.582, 5.131, 20.322], [9.332, 1.167, 21.931], [4.095, 0.189, 20.396], [7.579, 6.368, 23.867], [8.942, 7.614, 17.741], [2.574, 1.408, 19.658], [0.716, 0.187, 20.191], [0.278, 7.446, 15.8], [4.08, 3.564, 23.928], [9.24, 1.162, 19.819], [4.102, 8.74, 18.069], [5.77, 6.457, 19.76], [3.549, 0.594, 13.074], [1.426, 6.804, 12.385], [8.751, 4.399, 16.528], [4.539, 2.383, 19.088], [7.504, 2.335, 19.528], [8.257, 8.43, 15.324], [4.049, 4.128, 18.835], [1.281, 4.848, 12.012], [4.555, 3.427, 16.125], [4.008, 5.204, 20.333], [1.919, 0.844, 14.319], [3.31, 5.574, 17.957], [5.246, 6.527, 14.152], [2.016, 4.505, 15.775], [6.242, 2.648, 15.439], [0.833, 9.524, 14.808], [9.263, 10.145, 18.495], [2.029, 2.104, 17.044], [4.023, 7.682, 14.444], [7.368, 3.993, 18.882], [2.478, 6.755, 14.114], [10.068, 3.374, 16.218]]}, "structure_after_r2SCAN": {"cell_angstrom": [10.5, 10.5, 29.0], "elements": "O Si O Si O O Si Si O Si O Si O O O O Si O O O O Si Si O O O Si O O O O O Si O O O O Si O O O O Si O O Si Si Si O O O Si O O Si O O O O O O Si Si O O O O O Si Si Si Si O Hf O O Hf O O O Hf Hf O O O Hf O Hf O Hf O O Hf O O O O Hf O O O O O Hf Hf O O Hf Hf O O Hf Hf O Hf O O Hf O O O O O O O O Hf O Hf O Hf O O O O O O Hf O O O Hf Hf Hf Po Po Al O O O Al O O O O O O O Po Po O O Al Al O O", "tags": "0011100001111100010101111001100101010111011010111111001101100000000000111122222221121211112122221211111121212222222221211112222111221212111121111111111111111111111111", "positions_angstrom": [[10.264, 2.8, 5.342], [2.263, 7.018, 6.886], [1.913, 7.802, 18.237], [7.165, 0.368, 11.987], [4.316, 8.72, 9.832], [3.798, 2.827, 8.131], [10.419, 5.594, 7.381], [8.931, 3.667, 5.85], [3.517, 6.931, 5.883], [8.756, 9.067, 13.797], [4.003, 0.782, 9.86], [3.847, 2.408, 9.694], [7.025, 6.151, 12.47], [7.491, 3.949, 11.211], [2.628, 7.058, 8.466], [5.298, 7.05, 7.707], [6.586, 6.3, 8.299], [8.636, 0.908, 11.714], [7.691, 7.498, 8.364], [8.813, 6.313, 10.449], [1.378, 5.684, 6.703], [6.009, 5.363, 13.518], [9.019, 7.332, 16.208], [9.255, 2.319, 9.772], [0.443, 0.389, 10.692], [4.754, 1.205, 6.19], [3.985, 2.627, 6.526], [6.328, 10.232, 10.739], [0.297, 2.558, 11.935], [5.816, 10.239, 8.16], [1.142, 0.468, 5.972], [8.491, 5.896, 15.82], [9.658, 3.0, 8.412], [0.297, 10.097, 16.846], [2.437, 2.69, 5.978], [5.248, 4.232, 12.56], [10.167, 6.987, 8.158], [7.456, 5.582, 11.025], [5.232, 2.981, 10.283], [9.698, 10.346, 14.264], [7.506, 3.908, 5.064], [1.689, 8.626, 10.435], [5.132, 10.113, 9.656], [3.308, 9.922, 7.282], [6.82, 4.338, 14.509], [5.055, 7.336, 6.12], [0.514, 9.563, 9.823], [9.045, 7.408, 9.249], [6.362, 5.828, 9.827], [6.316, 1.747, 12.37], [9.575, 8.813, 9.832], [6.085, 3.21, 11.626], [1.452, 8.335, 6.378], [1.031, 9.946, 8.378], [3.013, 7.757, 9.902], [2.544, 2.92, 10.507], [5.306, 8.948, 5.896], [3.07, 6.728, 11.135], [7.383, 9.725, 13.103], [5.923, 6.235, 5.254], [10.247, 4.506, 8.564], [1.723, 9.815, 6.957], [6.281, 4.722, 5.825], [6.855, 5.044, 7.315], [4.933, 3.802, 5.897], [8.547, 2.899, 7.233], [9.44, 5.187, 6.16], [0.447, 2.175, 7.827], [0.943, 2.064, 6.257], [4.836, 10.209, 6.854], [1.75, 3.3, 11.915], [9.912, 1.577, 11.055], [3.468, 7.857, 16.269], [0.639, 3.452, 17.838], [0.325, 6.255, 24.068], [0.32, 8.697, 24.129], [9.074, 2.309, 23.707], [2.07, 6.304, 22.109], [3.82, 6.254, 24.066], [2.071, 1.056, 22.125], [2.07, 7.55, 23.698], [1.898, 6.3, 16.653], [7.261, 10.249, 20.474], [9.071, 9.029, 22.316], [5.56, 10.12, 18.424], [5.573, 2.309, 23.707], [5.505, 4.639, 18.83], [5.593, 0.953, 19.986], [8.573, 4.862, 18.471], [1.918, 6.287, 19.807], [5.568, 6.308, 22.108], [4.447, 1.401, 14.652], [0.324, 4.891, 22.591], [2.071, 3.774, 22.31], [7.322, 8.697, 24.131], [0.322, 3.453, 24.126], [5.657, 7.6, 18.295], [9.071, 7.552, 23.7], [10.063, 2.357, 19.064], [0.111, 7.675, 19.932], [7.409, 7.492, 20.155], [3.744, 7.575, 19.958], [2.106, 3.174, 19.376], [9.14, 6.223, 19.915], [3.822, 10.143, 22.607], [7.173, 3.416, 17.124], [9.074, 6.304, 22.112], [2.748, 2.861, 15.326], [7.323, 10.145, 22.61], [5.573, 3.779, 22.312], [7.323, 1.011, 24.084], [2.072, 2.306, 23.707], [0.322, 10.143, 22.608], [9.075, 3.775, 22.308], [7.325, 4.891, 22.589], [0.325, 1.01, 24.084], [3.82, 8.695, 24.128], [7.275, 8.878, 18.796], [3.823, 1.009, 24.083], [0.588, 5.555, 18.005], [2.676, 2.829, 13.129], [0.294, 5.152, 20.517], [2.361, 10.256, 18.575], [5.573, 9.033, 22.32], [7.325, 3.454, 24.122], [5.572, 1.06, 22.125], [5.571, 7.551, 23.698], [9.768, 8.123, 12.962], [0.478, 9.296, 18.742], [3.969, 9.146, 13.668], [3.821, 4.89, 22.59], [2.071, 9.029, 22.316], [7.31, 5.013, 20.52], [9.072, 1.056, 22.126], [3.875, -0.007, 20.561], [7.32, 6.256, 24.062], [8.703, 7.718, 17.763], [2.352, 1.238, 19.957], [0.456, 0.106, 20.374], [0.16, 7.442, 15.937], [3.821, 3.452, 24.123], [8.976, 1.104, 20.002], [3.86, 8.671, 18.301], [5.514, 6.339, 19.952], [3.502, 0.529, 13.183], [1.297, 6.808, 12.332], [8.604, 4.467, 16.742], [4.298, 2.272, 19.333], [7.244, 2.254, 19.666], [8.266, 8.398, 15.202], [3.781, 3.992, 19.065], [1.293, 4.834, 12.026], [4.522, 3.471, 16.137], [3.715, 5.089, 20.517], [1.934, 0.775, 14.448], [3.04, 5.408, 18.135], [5.056, 6.417, 14.196], [2.012, 4.655, 15.561], [6.216, 2.69, 15.535], [0.861, 9.509, 15.113], [9.005, 10.092, 18.699], [1.902, 2.205, 16.88], [3.899, 7.639, 14.568], [7.121, 3.926, 19.035], [2.272, 7.002, 14.042], [9.878, 3.423, 16.34]]}, "run_times": ["melt and quench of 2 cells with the learned potential PET-MAD, 64 runs (166 atoms): 2,505 to 5,119 s each on 4 vCPUs (AMD EPYC, Intel Xeon).", "r²SCAN relaxation, 127 runs (166 atoms): 404 to 3,787 s each on 16 vCPUs (AMD EPYC, Intel Xeon).", "HSE06 single point, 4 runs (166 atoms): 652 to 1,815 s each on 16 vCPUs (AMD EPYC, Intel Xeon)."]}